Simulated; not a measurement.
{"formula": "Ba3SrSn2", "space_group": "Ibam", "property": "refractive index and optical absorption", "method": {"name": "r²SCAN by independent particles, moved to HSE06's gap, without excitons, local fields, phonons or spin–orbit coupling", "program": "dft", "known_error": "In our tests on 54 crystals with direct gaps over 1.2 eV, it missed the refractive index measured below the gap by 3% on average, while Abbe numbers were about a quarter too high, and absorption near the edge was often only half the measured."}, "notes": ["The remaining notes are on the crystal's structure and ground state.", "The ground state's two gaps alone don't show whether spin–orbit coupling has inverted the bands."], "caution": "Some of these results are doubtful; see the notes after them.", "structure": {"cell": {"a": 7.853, "b": 17.577, "c": 7.721}, "sites": [["Ba", "4a", 0, 0, 0.25], ["Ba", "8j", 0.2313, 0.3152, 0], ["Sr", "4b", 0.5, 0, 0.25], ["Sn", "8j", 0.2376, 0.6201, 0]], "relaxed_in": "r²SCAN", "starting_structure": "a calculated one from the Alexandria database"}, "values": {"refractive_index_at_long_wavelengths": 3.92, "electronic_permittivity": 15.4, "refractive_index_at_589_nm": 3.25, "refractive_index_at_589_nm_by_polarisation": {"along a": 3.62, "along b": 3.01, "along c": 3.47}, "birefringence_at_long_wavelengths": 0.22, "birefringence_at_589_nm": 0.612, "abbe_number": null, "onset_of_direct_absorption_at_1_per_μm_eV": 0.41, "onset_above_band_gap_eV": 0.04, "onset_of_direct_absorption_at_10_per_μm_eV": 1.37, "direct_absorption_at_589_nm_per_μm": 65, "efficiency_of_an_ideal_solar_cell_0.5_μm_thick_by_direct_absorption_percent": 8.1}, "ground_state": {"method": "r²SCAN", "program": "dft", "energy_above_hull_meV_per_atom": 66, "magnetic_order": "none"}, "notes_on_the_results": {"notes": ["Every transition is moved up by 0.14 eV, which makes the least direct gap 0.37 eV, as in HSE06. That is also its band gap.", "The transition across r²SCAN's least direct gap, at Γ, is allowed: its Kane energy 2|p|²/m is 1.95 eV, as a mean over polarisations (3.2 along a, 0.00 along b and 2.7 along c). That is summed over the 2 transitions within about 0.03 eV of the lowest.", "Some polarisation reaches 1 per μm at 0.38 eV, and at 0.94 eV all of them do, a spread of 0.56 eV. By axis, it is first reached at 0.38 eV along a, 0.94 eV along b and 0.41 eV along c.", "Up to 7 eV, the mean ε₂, smoothed by 0.1 eV, has a peak of 23 at 1.9 eV.", "Light of 589 nm lies above the direct gap, so the index there is the real part of a complex one, which we haven't tested and which can change fast with the wavelength. The mean index doesn't rise from 656 nm to 486, where it is 4.51 and 2.70, so it has no Abbe number.", "Sunlight (AM1.5G) offers 67.3 mA/cm² above the band gap of 0.37 eV, of which a film 500 nm thick on a mirror, with no reflection at its front, absorbs 65.8. With only the radiative loss of a perfect absorber with that gap, a film's efficiency would be 8.1%.", "Spin–orbit coupling, which is left out, narrows the least direct gap by 0.10 eV, and may move the onsets by as much.", "Spin–orbit coupling may invert these bands, which would make this spectrum's edge false.", "The onsets share the error of HSE06's gap. In our tests on 27 semiconductors to which it gave under 1 eV, HSE06 missed the measured gap by 0.2 eV on average.", "The remaining notes are on the crystal's structure and ground state.", "In r²SCAN, a gap as narrow as this crystal's is often half the real one, or less."]}, "run_times": {"this_property": ["HSE06 single point with band energies, 3 runs (12 atoms, 32 k-points): from 27 s to 32 s (both of those: bands at 4 k-points) on 32 vCPUs (AMD EPYC), summing to 88 s.", "r²SCAN single point with independent-particle optics (12 atoms, 64 k-points, 196 bands, k·p interpolation between the k-points): 1.8 min on 4 vCPUs (AMD EPYC).", "r²SCAN single point with independent-particle optics (12 atoms, 64 k-points, 1 k-point for the optics, 58 empty bands): 35 s on 4 vCPUs (AMD EPYC).", "Together these used 57 vCPU-minutes."]}}